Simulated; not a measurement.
{"material": "amorphous La₇₅Mg₂₅ oxynitride with 13% N", "nominal_atomic_percent": {"La": 32.74, "Mg": 10.91, "N": 7.33, "O": 49.03}, "how_its_cells_were_made": "The learned potential PET-MAD-S 1.6 cooled 6 melts of about 101 atoms (starting temperature 3400 to 3900 K) at 76 to 87 K/ps, with its pressure corrected to DFT's, to 45% of their starting temperature, and then to 300 K in a few ps. VASP, in r²SCAN+rVV10 without spin, then relaxed each glass's atoms and volume at 0 K. Springs kept the hot anions from pairing. So fast a quench leaves more disorder than a real glass has, and the composition may really crystallise or unmix.", "cell": "Number 4 of 6. One cell's values scatter about the glass's.", "atoms_in_the_cell": {"La": 34, "Mg": 11, "N": 8, "O": 50}, "structure": {"method": "A learned potential's quench, last relaxed in r²SCAN+rVV10 by our DFT code.", "cubic_cell_side_angstrom": 12.016, "positions_angstrom": {"La": [[10.75, 5.38, 7.65], [1.89, 5.58, 5.75], [0.59, 5.78, 10.93], [5.53, 11.8, 4.24], [6.62, 2.13, 9.07], [3.58, 9.17, 2.11], [9.42, 3.9, 10.59], [3.38, 11.53, 8.82], [7.2, 11.0, 7.49], [3.29, 5.52, 2.29], [9.23, 11.68, 10.83], [3.66, 5.54, 9.03], [10.45, 11.88, 4.5], [5.57, 8.45, 9.63], [8.81, 8.5, 5.32], [7.36, 2.35, 1.2], [4.42, 3.0, 6.1], [8.21, 10.92, 2.25], [6.32, 5.64, 3.86], [11.82, 10.5, 1.31], [7.93, 2.36, 5.2], [4.56, 8.59, 5.96], [11.0, 11.34, 7.77], [6.47, 5.6, 0.04], [7.07, 5.51, 7.72], [11.26, 2.06, 1.29], [3.89, 2.97, 11.58], [10.66, 5.95, 4.25], [2.14, 0.21, 5.27], [1.43, 2.69, 8.66], [0.79, 8.85, 4.75], [5.32, 11.41, 12.01], [9.23, 8.11, 10.4], [1.07, 8.18, 8.24]], "Mg": [[4.58, 2.66, 2.63], [10.17, 4.97, 1.45], [1.48, 0.22, 11.53], [2.08, 1.76, 2.7], [2.51, 8.47, 11.27], [9.76, 2.23, 7.84], [0.68, 7.29, 1.94], [11.35, 2.86, 4.74], [6.37, 8.65, 3.32], [0.27, 10.09, 10.35], [9.56, 8.16, 2.09]], "N": [[5.78, 4.26, 2.12], [8.05, 7.48, 3.24], [7.57, 0.87, 3.42], [7.24, 6.76, 10.02], [6.67, 9.66, 5.21], [4.67, 7.46, 3.2], [10.12, 1.7, 5.93], [3.74, 1.46, 4.09]], "O": [[5.24, 6.95, 7.57], [6.58, 3.21, 11.1], [2.85, 3.27, 1.7], [2.15, 7.02, 0.73], [1.04, 6.43, 3.66], [6.36, 1.08, 6.47], [7.49, 11.93, 0.35], [4.97, 10.05, 7.79], [6.51, 4.16, 5.66], [9.61, 9.47, 0.53], [11.17, 3.17, 8.81], [8.44, 3.62, 8.29], [5.04, 1.42, 1.09], [10.32, 0.07, 2.11], [0.49, 8.13, 10.6], [10.4, 6.04, 9.89], [2.73, 4.03, 7.3], [3.08, 7.82, 9.48], [2.14, 4.07, 10.27], [0.19, 10.9, 5.72], [8.9, 0.65, 8.71], [1.16, 0.72, 1.33], [2.86, 1.12, 7.27], [8.5, 4.6, 0.63], [0.95, 5.89, 8.4], [4.46, 9.17, 11.74], [10.53, 9.8, 9.33], [4.36, 5.24, 11.32], [1.82, 10.32, 11.7], [7.57, 9.84, 9.62], [1.19, 9.11, 2.49], [5.8, 10.32, 2.28], [0.5, 1.51, 3.93], [3.71, 4.74, 4.55], [10.37, 9.45, 3.53], [10.85, 6.74, 1.81], [11.57, 11.77, 11.18], [2.34, 7.86, 6.27], [5.33, 3.86, 8.34], [3.29, 10.26, 4.51], [1.17, 10.61, 8.64], [10.43, 3.82, 3.11], [11.34, 4.17, 0.1], [9.35, 10.57, 6.41], [9.43, 1.89, 11.81], [5.4, 0.28, 9.83], [11.48, 7.41, 6.11], [8.9, 6.17, 6.2], [2.56, 1.23, 10.32], [11.8, 4.48, 5.67]]}}, "density": {"method": "The volume that VASP's r²SCAN+rVV10 gave after the learned potential's quench.", "known_error": "It was 4% from the measured density (root mean square) in 45 oxide glasses and dense films.", "g_per_cm3": 5.65}, "thermal_conductivity": {"method": "Calculated by the harmonic theory of Allen and Feldman, in r²SCAN+rVV10 without spin, by our plane-wave PAW DFT code. That relaxed the cell's atoms again at its volume, to 0.003 eV/Å, and found its force constants by perturbation theory, at 500 eV and Γ. They were interpolated to 4×4×4 wavevectors, with the long-ranged forces of the Born charges. A mode's diffusivity sums its couplings to the others by the heat flux, and we gave that sum's delta function a Gaussian's standard deviation of 0.83 meV, which is four spacings of the lower half of the modes. The modes have Bose–Einstein statistics, and the structure is frozen at every temperature. Anharmonicity, the long free paths of sound waves, any electrons' heat and a film's interfaces are left out.", "known_error": "It usually reads low, and it failed its check on films. For about 55 bulk oxide glasses at room temperature, it gave a median 0.8 of the measured value, and 0.65 to 1.1 for eight in ten. About a quarter of those were measured as diffusivities, which we multiplied by our own heat capacities. For 19 oxide and nitride films the median was 0.8 too, but that range was 0.5 to 1.6, and it predicted the changes between one laboratory's films no better than assuming none. In–Zn and In–Ga–Zn oxides read 0.45 to 0.75, and no oxide of Hf or Zr could be checked. Other temperatures are nearly unchecked, and the cold values can be much lower still, as Si₃N₄'s was at 100 K.", "at_300_k_w_per_m_k": 0.72, "along_x_y_and_z_at_300_k_w_per_m_k": [0.708, 0.741, 0.71], "by_temperature_w_per_m_k": {"100 K": 0.408, "150 K": 0.541, "200 K": 0.628, "250 K": 0.683, "300 K": 0.72, "400 K": 0.762, "500 K": 0.784, "600 K": 0.797}}, "dielectric_response": {"method": "Perturbation theory in r²SCAN+rVV10 by our DFT code, on a shifted 2×2×2 mesh, with the ions' part from the harmonic modes at Γ. One soft mode can dominate that part in a cell.", "known_error": "These weren't themselves checked against measurements. In 356 oxide cells both constants were a median 2% above those of a method in VASP, whose static constant erred by about 25% against measured oxides. That one was 1.6 to 1.8 times too high for five of nine films with much La or Zr, and only 0.4 to 0.6 of the four highest measured constants, those of Nb₂O₅, SrTa₂O₆, LaLuO₃ and a bismuth borate.", "electronic_dielectric_constant": 4.52, "static_dielectric_constant": 26.0, "mean_born_charges_e": {"La": 3.96, "Mg": 1.84, "N": -3.1, "O": -2.6}}, "run_times": ["r²SCAN+rVV10 relaxation, perturbation theory with a field and Allen–Feldman sums in our DFT code (103 atoms): 839 s on 16 vCPUs (AMD EPYC)."]}